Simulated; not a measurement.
{"formula": "Na3Sc2NpS6", "space_group": "C2/m", "property": "band gap", "method": {"name": "HSE06, without phonons or spin–orbit coupling", "program": "dft", "known_error": "We have no test on such magnets, and in our tests on four magnetic dioxides of actinides HSE06 missed the measured gap by 0.3 eV on average."}, "notes": ["Whether the gap is direct is judged in the zone of the magnetic cell, which is twice as large as the crystal's primitive cell and folds its bands.", "Spin–orbit coupling, which is left out, splits a partly filled f shell, and may change this gap markedly.", "The remaining notes are on the crystal's structure and ground state.", "A partly filled 5f shell has several states in r²SCAN, and a calculation can end in one that is up to 0.1 eV per atom above the lowest, with another gap and another ranking of the magnetic orders.", "The ground state's moments on neptunium are the spins alone, without the orbital moments that spin–orbit coupling brings. The real moments on neptunium, and their order, may be quite different, or they may vanish.", "r²SCAN puts the filled 5f levels of neptunium too high and the empty ones too low, so the real gap may be much wider than r²SCAN's.", "r²SCAN can choose the wrong magnetic order, or give one to a crystal that really has none."], "caution": "The crystal's structure or ground state is in some doubt; see the notes after the results.", "values": {"band_gap_eV": 1.8, "gap_type": "indirect, but nearly direct", "least_direct_gap_eV": 1.81, "band_gap_with_spin_orbit_eV": null}, "structure": {"cell": {"a": 6.711, "b": 11.642, "c": 6.965, "beta": 108.87}, "sites": [["Na", "2a", 0, 0, 0], ["Na", "4g", 0, 0.3352, 0], ["Sc", "4h", 0, 0.1677, 0.5], ["Np", "2d", 0, 0.5, 0.5], ["S", "4i", 0.2227, 0, 0.7227], ["S", "8j", 0.2496, 0.3239, 0.7215]], "relaxed_in": "r²SCAN", "starting_structure": "a calculated one from the Alexandria database"}, "ground_state": {"method": "r²SCAN", "program": "dft", "energy_above_hull_meV_per_atom": 15, "band_gap_eV": 0.79, "band_gap_with_spin_orbit_eV": 0.71, "magnetic_order": "antiferromagnetic", "kind_of_order_is_decided_in_this_method": false}, "notes_on_the_results": {"notes": ["HSE06 with spin–orbit coupling isn't set up here for magnets. The change that the coupling makes in r²SCAN would leave a gap of 1.72 eV, but what it does to this partly filled shell there needn't hold in HSE06.", "The remaining notes are on the crystal's structure and ground state.", "A run with spin–orbit coupling can settle in several states, so it was started both afresh and from the saved density of a run without the coupling. The start from the density gives the values with the coupling, since it ended 146 meV per Np atom below the fresh start, which had a gap of 0.34 eV. These starts can't rule out a still lower state. Each run that read the density was on the DFT code, and its time includes a repeat of the run that saved it.", "The magnetic order is undecided, since the states that were compared may fill their orbitals differently."]}, "run_times": {"this_property": ["HSE06 single point with band energies (24 atoms, 20 k-points, bands at 6 k-points, spin-polarised): 17 min on 16 vCPUs (Intel Xeon).", "HSE06 single point with band energies (24 atoms, 20 k-points, bands at 6 k-points, spin-polarised): 8.6 min on 32 vCPUs (Intel Xeon).", "PBEsol+U single point, 2 runs (24 atoms, 6 k-points, spin-polarised): 16 to 88 s each on 4 vCPUs (Intel Xeon).", "PBEsol+U single point (24 atoms, 6 k-points, spin-polarised): 51 s on 16 vCPUs (Intel Xeon).", "PBEsol+U search for the lowest filling of the orbitals (24 atoms, 6 k-points, spin-polarised, light settings): 2.1 min on 4 vCPUs (Intel Xeon).", "Together these used 9.6 vCPU-hours."]}}